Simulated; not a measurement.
{"formula": "ScGaAl", "space_group": "Pnma", "property": "optical response and colour of a metal", "method": {"name": "r²SCAN", "program": "dft", "known_error": "In our tests on 21 metals, its reflectance near 633 nm missed the measured one by 4 percentage points in the median, but by 19 to 28 in copper, TiN and AuAl₂, and in an earlier test by 38 in VN."}, "notes": ["The spectrum is that of independent particles, without local fields or spin–orbit coupling. The free electrons' damping isn't calculated, but taken as 0.1 eV. The transitions between bands are smeared by 0.1 eV, and their lifetimes, which would smooth peaks and dips, are left out.", "A reflectance is a flat surface's at normal incidence, and the colour is that of its mirror reflection in daylight. They and ε are means over polarisations. The film is free-standing and has that mean ε, and the sunlight is AM1.5G. The sphere is far smaller than the wavelength, and a value for a range is a mean over photon energy.", "The lowest plasmon is taken as the first energy at which ε₁ rises through zero with an ε₂ under 2, or under 5 if that zero is sharp. The strongest peak of energy loss can lie far higher. Over 8 eV ε₁ often grazes zero, so the plasmon can be many eV wide, and another zero could have counted. Its energy hasn't been tested against measurement."], "values": {"unscreened_plasma_energy_of_free_electrons_eV": 3.48, "least_unscreened_plasma_energy_over_polarisations_eV": 3.18, "polarisation_of_plasmon_and_onset": "along b", "lowest_plasmon_eV": 14.75, "interband_onset_eV": null, "reflectance_percent": {"450 nm": 52, "550 nm": 51, "633 nm": 53, "650 nm": 54}, "permittivity_at_633_nm": {"ε1": 1.2, "ε2": 22}, "interband_ε2": {"0.5 eV": 42, "0.75 eV": 41, "1 eV": 34, "1.25 eV": 29, "1.5 eV": 24, "2 eV": 21, "3 eV": 19, "5 eV": 12}, "colour_CIELAB": {"L*": 77, "a*": 1, "b*": -1, "C*": 1}, "sunlight_absorbed_by_an_opaque_piece_percent": 44, "daylight_through_a_10_nm_film_percent": 23, "width_of_hyperbolic_range_eV": 0.0, "absorption_of_a_small_sphere_in_water_um2_per_um3": {"400 to 700 nm": 12, "700 to 1350 nm": 5.0}, "mean_interband_ε2_from_800_to_2500_nm": 34}, "structure": {"cell": {"a": 6.671, "b": 4.06, "c": 7.965}, "sites": [["Sc", "4c", 0.0163, 0.25, 0.1819], ["Ga", "4c", 0.2688, 0.25, 0.8863], ["Al", "4c", 0.1629, 0.25, 0.5692]], "relaxed_in": "r²SCAN", "starting_structure": "a calculated one from the Alexandria database"}, "ground_state": {"method": "r²SCAN", "program": "dft", "energy_above_hull_meV_per_atom": 4, "magnetic_order": "none"}, "notes_on_the_results": {"notes": ["The free electrons' plasma energy is 3.48 eV (3.6 along a, 3.7 along b and 3.2 along c). The plasmon is given for light polarised along b, where the crystal conducts best. That polarisation's ε₁ first rises through zero at 1.00 eV, but with an ε₂ of 25 that is too damped to count as a plasmon. The lowest zero that is sharp, or has little loss, is the plasmon at 14.75 eV.", "For light polarised along b, the ε₂ of the transitions between bands is already over 1 at 0.3 eV, the lowest energy that is looked at, so no onset is given. A clear window, in which it stays under 1 just above the plasmon, is looked for only where the plasmon lies under 5 eV.", "At 633 nm, by axis, ε is 3.6 + 16i along a, 4.7 + 21i along b and −4.6 + 28i along c. Depending on the polarisation, it reflects 46% along a, 51% along b and 62% along c, a contrast of 16 points.", "The absorption of a small sphere of it in water has no strong, clear peak between 0.5 and 5 eV, but rises to 47 μm² per μm³ by 5 eV. The sphere's plasmon needs ε₁ near −3.5 and a small ε₂.", "From 1.80 eV to 3.19 eV, ε₁ is negative for one polarisation and positive for another, and that is the widest of several such stretches. But to count as hyperbolic it has to be larger in size than ε₂ in both, and no such range is 0.05 eV wide. Within that stretch it comes nearest at 2.16 eV, where ε is 7.0 + 15i along a, 5.8 + 20i along b and −6.5 + 21i along c."]}, "run_times": {"this_property": ["r²SCAN single point with independent-particle optics (12 atoms, 280 k-points, 84 empty bands, k·p interpolation between the k-points): 32 min on 4 vCPUs (AMD EPYC)."]}}